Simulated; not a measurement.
{"formula": "Sc(SeO3)Br", "space_group": "Pnma", "property": "electric field gradients and quadrupole couplings", "method": {"name": "r²SCAN", "program": "dft", "known_error": "In our tests on 74 crystals, 83 quadrupole couplings of various elements lay typically 10% from the measured ones, and within 25% four times in five, though small ones can be far off."}, "notes": ["The gradients are for atoms at rest. Vzz is the tensor's principal value of largest size. A coupling is the size of eQVzz/h, for the isotope's tabulated quadrupole moment Q (Stone, IAEA, INDC(NDS)-0833, 2021). A site's number counts its element's sites in the structure's order.", "The remaining notes are on the crystal's structure and ground state.", "The gap in r²SCAN is typically 20 to 30% too narrow, by our tests."], "values": {"sites": {"Sc": {"Vzz_1e21_V_per_m2": -3.48, "asymmetry": 0.35, "isotope": "45Sc", "quadrupole_coupling_size_MHz": 18.5, "highest_NQR_line_MHz": 3.92}, "Se": {"Vzz_1e21_V_per_m2": -34.9, "asymmetry": 0.19}, "Br": {"Vzz_1e21_V_per_m2": 13.6, "asymmetry": 0.2, "Vzz_axis": "at 19° to its shortest bond (to Sc)", "isotope": "79Br", "quadrupole_coupling_size_MHz": 102, "highest_NQR_line_MHz": 51.1}, "O1": {"Vzz_1e21_V_per_m2": 13.1, "asymmetry": 0.11, "isotope": "17O", "quadrupole_coupling_size_MHz": 8.12, "highest_NQR_line_MHz": 2.43}, "O2": {"Vzz_1e21_V_per_m2": 13.4, "asymmetry": 0.16, "isotope": "17O", "quadrupole_coupling_size_MHz": 8.27, "highest_NQR_line_MHz": 2.47}}}, "structure": {"cell": {"a": 7.283, "b": 6.526, "c": 8.604}, "sites": [["Sc", "4c", 0.0948, 0.25, 0.0273], ["Se", "4c", 0.2141, 0.25, 0.6363], ["Br", "4c", 0.4379, 0.25, 0.1807], ["O", "4c", 0.2497, 0.25, 0.8291], ["O", "8d", 0.1303, 0.5674, 0.0723]], "relaxed_in": "r²SCAN", "starting_structure": "a guess, made by putting other elements into another crystal's structure, and relaxing or resizing it with learned potentials"}, "ground_state": {"method": "r²SCAN", "program": "dft", "energy_above_hull_meV_per_atom": 0, "magnetic_order": "none"}, "notes_on_the_results": {"notes": ["By Löwdin's projections, Br's p orbital along the axis of Vzz holds 1.76 electrons, and the two across it 1.89 each on average. These counts move charge from anions to cations, so they compare only between sites with like neighbours, and to about 0.03 electron. In our tests an imbalance of under 0.2 electron followed the gradient poorly."]}, "run_times": {"this_property": ["r²SCAN single point with electric field gradients (24 atoms, 96 k-points): 13 s on 16 vCPUs (Intel Xeon).", "r²SCAN single point (24 atoms, 96 k-points): 20 s on 16 vCPUs (Intel Xeon).", "Together these used 8.8 vCPU-minutes."]}}